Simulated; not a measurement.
{"material": "amorphous Al₅₈Hf₄₂ oxide", "nominal_atomic_percent": {"Al": 21.4, "Hf": 15.5, "O": 63.1}, "how_its_cells_were_made": "The learned potential PET-MAD-S 1.6 cooled 6 melts of about 102 atoms (starting temperature 3900 to 4500 K) at 86 to 99 K/ps, with its pressure corrected to DFT's, to 45% of their starting temperature, and then to 300 K in a few ps. VASP, in r²SCAN+rVV10 without spin, then relaxed each glass's atoms and volume at 0 K. Springs kept the hot anions from pairing. So fast a quench leaves more disorder than a real glass has, and the composition may really crystallise or unmix.", "cells": 6, "density": {"method": "The volume that VASP's r²SCAN+rVV10 gave after the learned potential's quench.", "known_error": "It was 4% from the measured density (root mean square) in 45 oxide glasses and dense films.", "g_per_cm3": 6.39}, "thermal_conductivity": {"method": "Calculated by the harmonic theory of Allen and Feldman, in r²SCAN+rVV10 without spin, by our plane-wave PAW DFT code. That relaxed each cell's atoms again at its volume, to 0.003 eV/Å, and found its force constants by perturbation theory, at 500 eV and Γ. They were interpolated to 4×4×4 wavevectors, with the long-ranged forces of the Born charges. A mode's diffusivity sums its couplings to the others by the heat flux, and we gave that sum's delta function a Gaussian's standard deviation of 1.3 to 1.4 meV, which is four spacings of the lower half of the modes. The modes have Bose–Einstein statistics, and the structure is frozen at every temperature. Anharmonicity, the long free paths of sound waves, any electrons' heat and a film's interfaces are left out.", "known_error": "It usually reads low, and it failed its check on films. For about 55 bulk oxide glasses at room temperature, it gave a median 0.8 of the measured value, and 0.65 to 1.1 for eight in ten. About a quarter of those were measured as diffusivities, which we multiplied by our own heat capacities. For 19 oxide and nitride films the median was 0.8 too, but that range was 0.5 to 1.6, and it predicted the changes between one laboratory's films no better than assuming none. In–Zn and In–Ga–Zn oxides read 0.45 to 0.75, and no oxide of Hf or Zr could be checked. Other temperatures are nearly unchecked, and the cold values can be much lower still, as Si₃N₄'s was at 100 K.", "numerical_tests": "In tests on three to fourteen oxide cells each, other k-points, a higher cutoff or HSE06 moved the value at 300 K by under 2%. Twice the atoms moved Al₂O₃'s by 2%, and SiO₂'s by −1 ± 8%. VASP's force constants, with our own sum, agreed within 3% in two cells.", "at_300_k_w_per_m_k": 0.952, "its_standard_error_over_the_cells": 0.02, "by_cell_at_300_k_w_per_m_k": {"1": 0.97, "2": 0.912, "3": 0.942, "4": 1.01, "5": 0.915, "6": 0.962}, "thermal_diffusivity_at_300_k_mm2_per_s": 0.373, "by_temperature_w_per_m_k": {"100 K": 0.38, "150 K": 0.577, "200 K": 0.738, "250 K": 0.861, "300 K": 0.952, "400 K": 1.07, "500 K": 1.14, "600 K": 1.18}}, "minimum_thermal_conductivity": {"method": "Cahill and Pohl's formula, for comparison, with the speeds of sound from Voigt's averages of VASP's r²SCAN+rVV10 elastic constants. For those a learned potential proposed how the ions follow a strain.", "known_error": "For about 75 oxides and nitrides, the value at 300 K was a median 1.0 times the measured one, and 0.7 to 1.6 for eight in ten. Such cells' Young's moduli average about a fifth under the measured ones, so the speeds are probably a tenth low.", "longitudinal_and_transverse_speeds_km_per_s": [5.94, 3.21], "at_300_k_w_per_m_k": 1.2, "at_high_temperature_w_per_m_k": 1.4}, "thermodynamics": {"method": "Our harmonic sums over the same r²SCAN+rVV10 modes of our DFT code, at constant volume.", "known_error": "They weren't checked against measurements. They leave out anharmonicity, expansion, the glass transition and the configurational entropy.", "heat_capacity_j_per_g_k": {"100 K": 0.138, "150 K": 0.223, "200 K": 0.296, "250 K": 0.354, "300 K": 0.399, "400 K": 0.458, "500 K": 0.494, "600 K": 0.515}, "vibrational_entropy_at_300_k_j_per_k_and_mole_of_atoms": 16.2, "zero_point_energy_mev_per_atom": 80.3}, "vibrations": {"method": "Our sums over the same harmonic r²SCAN+rVV10 modes and Allen–Feldman diffusivities of our DFT code, with the cells pooled. A participation ratio is 1 where all atoms share a mode's energy equally.", "known_error": "They weren't checked against measurements. In four cells of various glasses, VASP's wavenumbers agreed within about 5 cm⁻¹ (root mean square). So small a cell describes the lowest band poorly, and overstates a localised mode's participation ratio.", "columns": ["per cent of the modes", "their mean diffusivity in mm²/s", "per cent of the conductivity at 300 K", "their mean participation ratio at Γ", "per cent of the infrared intensity at Γ, by the Born charges of every cell"], "by_wavenumber_per_cm": {"0 to 100": [6.1, 0.618, 14.4, 0.15, 0.6], "100 to 200": [13.8, 0.367, 18.6, 0.26, 3.9], "200 to 300": [14.0, 0.376, 17.9, 0.43, 9.7], "300 to 400": [14.3, 0.384, 16.9, 0.43, 14.5], "400 to 500": [13.4, 0.358, 12.7, 0.41, 18.3], "500 to 600": [12.8, 0.326, 9.4, 0.37, 20.2], "600 to 700": [9.6, 0.279, 4.9, 0.32, 15.1], "700 to 800": [8.4, 0.274, 3.4, 0.27, 10.0], "800 to 900": [6.3, 0.239, 1.7, 0.17, 5.8], "900 to 1000": [1.2, 0.124, 0.1, 0.07, 1.5], "1000 to 1100": [0.2, 0.017, 0.0, 0.02, 0.3]}}, "dielectric_response": {"method": "Perturbation theory in r²SCAN+rVV10 by our DFT code, on a shifted 2×2×2 mesh, with the ions' part from the harmonic modes at Γ. One soft mode can dominate that part in a cell, so these are medians over every cell.", "known_error": "These weren't themselves checked against measurements. In 356 oxide cells both constants were a median 2% above those of a method in VASP, whose static constant erred by about 25% against measured oxides. That one was 1.6 to 1.8 times too high for five of nine films with much La or Zr, and only 0.4 to 0.6 of the four highest measured constants, those of Nb₂O₅, SrTa₂O₆, LaLuO₃ and a bismuth borate.", "electronic_dielectric_constant": 3.57, "static_dielectric_constant": 14.0, "mean_born_charges_e": {"Al": 2.95, "Hf": 4.74, "O": -2.16}}, "run_times": ["r²SCAN+rVV10 relaxation, perturbation theory with a field and Allen–Feldman sums in our DFT code, 6 runs (100 to 103 atoms): 374 to 632 s each on 16 vCPUs (AMD EPYC)."]}